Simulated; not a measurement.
{"formula": "Ta2MnPd9", "space_group": "P4/mmm", "property": "orbital make-up of the electronic states", "method": {"name": "r²SCAN, with Löwdin's projections of the states", "program": "our DFT code", "known_error": "In our tests on 61 crystals, our DFT code and VASP agreed within 0.05 eV on a centre and 1 point on a share nine times in ten, but another choice of orbitals often changes a share by 10 to 60% of itself, and typically moves a centre by 0.1 eV, or by 0.3 for an early metal's d and 0.7 for a metal's p."}, "notes": ["Our DFT code projects the states on free atoms' orbitals, made orthogonal by Löwdin's method, and our own script averages over energy, so counts and shares are approximate.", "A shell's centre is the mean energy of the middle 80% of its filled states, over all its element's atoms, and its marks are the means around their 10% and 90% points. Its count includes its share of the bonds, so a formally empty shell has one too.", "Energies are from the Fermi level, and states are counted down to −12 eV, or −17 for Ta 5d. A shell may have gaps between its marks, so its centre is a mean and needn't be a level. Weight in a distant band can pull a mark far out, and the centre too.", "Densities of states are of both spins, and are converged to about 5%, except beside narrow peaks and in dips. Those at the Fermi level are averaged over about 0.1 eV, so beside a steep edge they take in its tail.", "The rest of the states lies in shells that aren't named, such as most elements' outer s, or in no orbital, as between the atoms. Most metals' empty p shells aren't projected on, so their neighbours' counts and shares take in part of that weight.", "These states are calculated without spin–orbit coupling, which would split Ta 5d.", "The remaining notes are on the crystal's structure and ground state.", "r²SCAN can give a metal moments that are too large, or that the real one lacks, and can choose the wrong order."], "values": {"filled_shells": {"Ta 5d": {"electrons_per_atom": 3.7, "centre_eV": -4.06, "lower_mark_eV": -6.3, "upper_mark_eV": -1.2}, "Mn 3d": {"electrons_per_atom": 5.4, "centre_eV": -3.52, "lower_mark_eV": -5.2, "upper_mark_eV": -1.8}, "Pd 4d": {"electrons_per_atom": 9.3, "centre_eV": -3.91, "lower_mark_eV": -5.9, "upper_mark_eV": -1.8}}, "states_at_the_fermi_level_per_eV_per_atom": 0.21, "mean_states_per_eV_per_atom_in_ranges_from_the_fermi_level": {"−1.5 to 0 eV": 0.42, "−0.3 to 0 eV": 0.099, "0 to 0.3 eV": 0.71, "0 to 1.5 eV": 0.96}, "shares_at_the_fermi_level_percent": {"Ta 5d": 49, "Pd 4d": 24, "Mn 3d": 1, "the rest": 26}, "states_at_the_fermi_level_per_eV_per_atom_of_its_element": {"Ta 5d": 0.63, "Mn 3d": 0.017, "Pd 4d": 0.069}}, "structure": {"cell": {"a": 3.925, "c": 11.79}, "sites": [["Ta", "2g", 0, 0, 0.3254], ["Mn", "1a", 0, 0, 0], ["Pd", "1c", 0.5, 0.5, 0], ["Pd", "2e", 0, 0.5, 0.5], ["Pd", "2h", 0.5, 0.5, 0.3372], ["Pd", "4i", 0, 0.5, 0.1712]], "relaxed_in": "r²SCAN", "starting_structure": "a calculated one from the Alexandria database"}, "ground_state": {"method": "r²SCAN", "program": "our DFT code", "energy_above_hull_meV_per_atom": 21, "magnetic_order": "antiferromagnetic"}, "notes_on_the_results": {"notes": ["Within 1.5 eV of the Fermi level the density of states, per eV and atom and averaged over about 0.1 eV, is highest (1.34) at +0.75 eV. Within 1.5 eV of the Fermi level it is lowest (0.068) at −0.25 eV."]}, "run_times": {"this_property": ["Our DFT code, r²SCAN single point with density of states (24 atoms, 225 k-points, 1,377-point k-mesh for the density of states, spin-polarised): 4.1 min on 16 vCPUs (AMD EPYC)."]}}